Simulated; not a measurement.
{"formula": "Ti4C2SbS", "space_group": "P-6m2", "property": "Bader charges", "method": {"name": "r²SCAN, with Bader's analysis of the density", "program": "our DFT code", "known_error": "In our tests on over 100 crystals, our DFT code's and VASP's mean charges of an element differed by 0.01 e in the median, and by about 0.3 e at most, in perchlorates, where our DFT code's match a calculation with all the electrons."}, "notes": ["Sites are numbered by element in the order of the structure's list, and are given only where an element's atoms differ by 0.05 e or more.", "A Bader charge is not an oxidation state: in a salt it's usually smaller, and in an alloy it also counts how the atoms share the space.", "Our own script averages the atoms' charges, and gives any maximum of the density on a bond between two like atoms of a non-metal or metalloid to those atoms.", "Electrons between the atoms, as in an electride, count as an atom's unless the density has a maximum there.", "The values leave out spin–orbit coupling."], "structure": {"cell": {"a": 3.216, "c": 12.224}, "sites": [["Ti", "2g", 0, 0, 0.3616], ["Ti", "2h", "1/3", "2/3", 0.1818], ["C", "2i", "2/3", "1/3", 0.2699], ["Sb", "1a", 0, 0, 0], ["S", "1d", "1/3", "2/3", 0.5]], "relaxed_in": "r²SCAN", "starting_structure": "a calculated one from the Open Quantum Materials Database"}, "values": {"mean_charges_e": {"Ti": 1.58, "C": -2.06, "Sb": -0.91, "S": -1.29}, "charges_of_unlike_sites_e": {"Ti1": 1.65, "Ti2": 1.51}, "mean_basin_volumes_Å3": {"Ti": 9.2, "C": 13.9, "Sb": 25.9, "S": 19.2}}, "ground_state": {"method": "r²SCAN", "program": "our DFT code", "energy_above_hull_meV_per_atom": 8, "magnetic_order": "none"}, "run_times": {"this_property": ["Our DFT code, r²SCAN single point with Bader charges (8 atoms, 900 k-points): 24 s on 4 vCPUs (AMD EPYC)."]}}